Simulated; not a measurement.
{"formula": "Pd2P2O7", "space_group": "C2/c", "property": "phonon spectrum", "method": {"name": "harmonic phonons by finite displacements in r²SCAN", "program": "The DFT code for the forces and phonopy 4.13 for the interpolation, with our own scripts for the force constants and sums", "known_error": "In our tests of r²SCAN on insulators without moments, the highest optical frequency at Γ, without any longitudinal shift, was typically 1.3% from the measured one (91 crystals) and the entropy at 298 K 1.2% (62), with nine in ten within about 6 and 4%, but one soft polar mode was 30% too low."}, "notes": ["The force constants are from frozen waves at 6 distinct wavevectors, on a superlattice that is at least 10 Å across.", "The LO–TO splitting is from Born charges and ε∞ found by perturbation theory with r²SCAN.", "The optical frequencies at Γ are without the shift of the longitudinal modes.", "The sums over the modes are given whether or not the crystal survives to each temperature, and leave out anharmonicity and thermal expansion.", "An instability between the calculated wavevectors could be missed, as could a weak one to a uniform strain.", "The Debye temperature is that of a Debye spectrum with the same mean frequency, and can lie far from the usual one, which rests on the sound waves.", "The dispersion's lines are in the reciprocal axes of the conventional cell, and run from Γ up to the wave that doubles the primitive cell. A point with * is interpolated, which is least sure for the lowest branches, and can make a real mode imaginary. At ζ = 0 the longitudinal modes have their shift for that direction.", "Wavevectors q are in the reciprocal axes of the conventional cell.", "The remaining notes are on the crystal's structure and ground state.", "In our tests on compounds of Rh, Ir, Pd, Pt or Au with oxygen or a halogen, the gap in r²SCAN was typically 30 to 50% narrower than HSE06's, which may itself be too wide."], "caution": "The crystal's structure or ground state is in some doubt; see the notes after the results.", "values": {"has_imaginary_modes": false, "highest_frequency_cm-1": 1217, "optical_frequencies_at_gamma_cm-1": [80, 84, 106, 116, 119, 130, 139, 139, 159, 161, 171, 178, 185, 199, 202, 212, 230, 242, 255, 264, 286, 292, 311, 328, 334, 342, 346, 383, 395, 398, 424, 429, 440, 441, 459, 477, 517, 525, 528, 559, 584, 589, 596, 619, 651, 651, 679, 743, 743, 879, 886, 934, 941, 957, 966, 1037, 1064, 1080, 1127, 1133, 1141, 1175, 1180], "highest_longitudinal_frequency_at_gamma_cm-1": 1210, "frequencies_at_zone_boundary_cm-1": {"q = (0, 0, 1/2)": [54, 54, 69, 69, 82, 82, 126, 126, 135, 135, 151, 151, 169, 169, 178, 178, 187, 187, 216, 216, 251, 251, 277, 277, 301, 301, 324, 324, 362, 362, 377, 377, 427, 427, 433, 433, 440, 440, 496, 496, 529, 529, 574, 574, 600, 600, 637, 637, 667, 667, 743, 743, 886, 886, 938, 938, 969, 969, 1072, 1072, 1130, 1130, 1134, 1134, 1178, 1178], "q = (1/2, 1/2, 1/2)": [60, 77, 84, 86, 94, 101, 105, 107, 130, 136, 146, 159, 163, 172, 177, 180, 190, 199, 205, 232, 242, 252, 264, 280, 282, 307, 316, 330, 351, 366, 373, 384, 414, 424, 435, 442, 448, 453, 481, 501, 526, 536, 569, 580, 587, 600, 628, 644, 660, 675, 742, 745, 881, 883, 941, 949, 962, 964, 1050, 1055, 1081, 1090, 1135, 1162, 1178, 1214], "q = (1, 0, 1/2)": [64, 64, 84, 84, 97, 97, 99, 99, 140, 140, 158, 158, 162, 162, 173, 173, 204, 204, 226, 226, 239, 239, 277, 277, 292, 292, 317, 317, 364, 364, 375, 375, 421, 421, 440, 440, 445, 445, 489, 489, 534, 534, 576, 576, 597, 597, 638, 638, 670, 670, 742, 742, 886, 886, 945, 945, 974, 974, 1059, 1059, 1076, 1076, 1164, 1164, 1175, 1175], "q = (1, 0, 0)": [64, 68, 74, 80, 97, 116, 120, 121, 131, 132, 142, 152, 170, 172, 177, 178, 185, 201, 205, 231, 237, 247, 265, 282, 287, 301, 318, 319, 355, 356, 381, 386, 421, 424, 433, 438, 446, 447, 494, 495, 522, 530, 572, 589, 596, 597, 636, 647, 664, 669, 740, 746, 884, 885, 936, 955, 966, 977, 1037, 1070, 1076, 1080, 1161, 1171, 1175, 1177], "q = (1/2, 1/2, 0)": [67, 81, 83, 87, 88, 94, 112, 121, 129, 131, 134, 153, 160, 168, 171, 184, 192, 200, 211, 236, 238, 257, 264, 275, 284, 307, 318, 334, 350, 361, 371, 392, 422, 427, 432, 442, 444, 449, 480, 508, 518, 538, 567, 577, 586, 603, 626, 646, 667, 670, 744, 744, 880, 886, 933, 956, 962, 966, 1045, 1069, 1076, 1085, 1137, 1158, 1179, 1217]}, "dispersion_cm-1": {"(ζ, 0, 0)": {"ζ = 0": [0, 0, 0, 81, 84, 106, 116, 119, 130, 139, 139, 160, 161, 171, 179, 185, 199, 203, 212, 230, 242, 255, 264, 288, 292, 311, 328, 334, 342, 346, 383, 395, 398, 424, 429, 440, 441, 467, 477, 517, 525, 534, 559, 584, 596, 599, 619, 651, 669, 679, 743, 743, 886, 889, 934, 941, 966, 975, 1037, 1064, 1080, 1133, 1141, 1165, 1175, 1180], "ζ = 1/2*": [40, 41, 75, 78, 85, 110, 111, 123, 132, 134, 149, 153, 158, 171, 173, 177, 193, 201, 219, 227, 249, 256, 271, 271, 281, 310, 314, 331, 352, 363, 369, 386, 417, 424, 433, 440, 441, 453, 488, 509, 521, 532, 565, 590, 595, 597, 626, 650, 669, 673, 741, 744, 885, 886, 935, 947, 967, 976, 1037, 1065, 1081, 1102, 1157, 1167, 1175, 1178], "ζ = 1": [64, 68, 74, 80, 97, 116, 120, 121, 131, 132, 142, 152, 170, 172, 177, 178, 185, 201, 205, 231, 237, 247, 265, 282, 287, 301, 318, 319, 355, 356, 381, 386, 421, 424, 433, 438, 446, 447, 494, 495, 522, 530, 572, 589, 596, 597, 636, 647, 664, 669, 740, 746, 884, 885, 936, 955, 966, 977, 1037, 1070, 1076, 1080, 1161, 1171, 1175, 1177]}, "(0, ζ, 0)": {"ζ = 0": [0, 0, 0, 80, 84, 107, 116, 119, 130, 139, 139, 159, 161, 171, 178, 188, 199, 202, 212, 230, 242, 259, 264, 286, 293, 311, 328, 334, 342, 346, 384, 398, 403, 424, 429, 441, 442, 459, 477, 517, 528, 528, 559, 584, 589, 599, 619, 651, 651, 682, 743, 750, 879, 886, 934, 957, 958, 966, 1037, 1067, 1080, 1127, 1133, 1175, 1180, 1210], "ζ = 1/2*": [68, 73, 79, 89, 96, 99, 118, 119, 122, 128, 134, 149, 151, 171, 179, 191, 197, 204, 206, 227, 244, 253, 256, 283, 286, 304, 320, 334, 346, 354, 379, 399, 417, 423, 436, 437, 445, 450, 481, 508, 518, 537, 568, 574, 589, 601, 627, 646, 666, 670, 744, 745, 880, 886, 933, 958, 961, 964, 1045, 1069, 1077, 1084, 1141, 1148, 1190, 1212], "ζ = 1": [64, 68, 74, 80, 97, 116, 120, 121, 131, 132, 142, 152, 170, 172, 177, 178, 185, 201, 205, 231, 237, 247, 265, 282, 287, 301, 318, 319, 355, 356, 381, 386, 421, 424, 433, 438, 446, 447, 494, 495, 522, 530, 572, 589, 596, 597, 636, 647, 664, 669, 740, 746, 884, 885, 936, 955, 966, 977, 1037, 1070, 1076, 1080, 1161, 1171, 1175, 1177]}, "(0, 0, ζ)": {"ζ = 0": [0, 0, 0, 80, 84, 106, 116, 119, 130, 139, 140, 159, 161, 171, 179, 185, 199, 205, 212, 230, 242, 255, 264, 288, 292, 311, 330, 334, 342, 347, 383, 395, 398, 424, 429, 440, 442, 461, 477, 517, 525, 535, 559, 584, 596, 607, 619, 651, 653, 679, 743, 743, 886, 886, 934, 941, 966, 973, 1064, 1080, 1126, 1128, 1133, 1141, 1175, 1180], "ζ = 1/4*": [31, 38, 46, 77, 79, 102, 115, 121, 137, 140, 145, 156, 161, 172, 179, 180, 192, 200, 214, 222, 247, 251, 273, 283, 290, 316, 318, 333, 347, 361, 375, 389, 411, 426, 432, 437, 439, 454, 483, 511, 527, 533, 563, 582, 596, 605, 625, 647, 658, 675, 743, 743, 886, 886, 935, 940, 967, 972, 1066, 1078, 1128, 1129, 1132, 1139, 1176, 1179], "ζ = 1/2": [54, 54, 69, 69, 82, 82, 126, 126, 135, 135, 151, 151, 169, 169, 178, 178, 187, 187, 216, 216, 251, 251, 277, 277, 301, 301, 324, 324, 362, 362, 377, 377, 427, 427, 433, 433, 440, 440, 496, 496, 529, 529, 574, 574, 600, 600, 637, 637, 667, 667, 743, 743, 886, 886, 938, 938, 969, 969, 1072, 1072, 1130, 1130, 1134, 1134, 1178, 1178]}}, "density_of_states": {"bin_width_cm-1": 100, "percent_of_modes": [8, 18, 12, 11, 11, 9, 7, 3, 3, 6, 6, 6, 1]}, "mean_frequency_cm-1": 488, "mean_frequency_by_element_cm-1": {"Pd": 188, "P": 623, "O": 535}, "debye_temperature_of_the_mean_frequency_K": 936, "widest_gap_cm-1": 129, "branch_groups": [{"branches": 38, "range_cm-1": [0, 468], "kinetic_energy_percent": {"O": 56, "Pd": 30, "P": 14}}, {"branches": 4, "range_cm-1": [477, 543], "kinetic_energy_percent": {"O": 80, "P": 15}}, {"branches": 8, "range_cm-1": [559, 682], "kinetic_energy_percent": {"O": 82, "P": 14}}, {"branches": 2, "range_cm-1": [740, 750], "kinetic_energy_percent": {"O": 51, "P": 48}}, {"branches": 2, "range_cm-1": [879, 901], "kinetic_energy_percent": {"O": 79, "P": 21}}, {"branches": 4, "range_cm-1": [933, 984], "kinetic_energy_percent": {"O": 78, "P": 22}}, {"branches": 8, "range_cm-1": [1037, 1217], "kinetic_energy_percent": {"O": 66, "P": 34}}], "zero_point_energy_meV_per_atom": 90.7, "vibrational_free_energy_meV_per_atom": {"50 K": 91, "100 K": 89, "200 K": 81, "298 K": 67, "600 K": -9, "1000 K": -160}, "vibrational_entropy_J_per_K_mol_atoms": {"50 K": 1.3, "100 K": 4.5, "200 K": 11.1, "298 K": 16.9, "600 K": 30.2, "1000 K": 41.8}, "isochoric_heat_capacity_J_per_K_mol_atoms": {"50 K": 2.8, "100 K": 6.8, "200 K": 12.5, "298 K": 16.3, "600 K": 21.6, "1000 K": 23.5}, "isochoric_specific_heat_at_298_K_J_per_g_K": 0.462, "mean_on_site_force_constant_N_per_m": {"Pd": 322, "P": 949, "O": 369}, "rms_displacement_along_one_axis_at_298_K_Å": {"Pd": 0.076, "P": 0.075, "O": 0.1}, "rms_displacement_along_one_axis_at_0_K_Å": {"Pd": 0.035, "P": 0.041, "O": 0.058}, "rms_displacement_by_axis_at_298_K_Å": {"Pd": {"a": 0.067, "b": 0.081, "c": 0.077}, "P": {"a": 0.069, "b": 0.08, "c": 0.074}, "O": {"a": 0.086, "b": 0.109, "c": 0.101}}}, "structure": {"cell": {"a": 13.193, "b": 5.321, "c": 8.016, "beta": 97.72}, "sites": [["Pd", "4a", 0, 0, 0], ["Pd", "4c", 0.25, 0.25, 0], ["P", "8f", 0.1094, 0.3758, 0.2686], ["O", "4e", 0, 0.5136, 0.25], ["O", "8f", 0.1116, 0.2509, 0.0917], ["O", "8f", 0.1129, 0.1894, 0.4113], ["O", "8f", 0.1902, 0.424, 0.788]], "relaxed_in": "r²SCAN", "starting_structure": "a calculated one from the Materials Project"}, "ground_state": {"method": "r²SCAN", "program": "dft", "energy_above_hull_meV_per_atom": 0, "magnetic_order": "none"}, "notes_on_the_results": {"notes": ["The zone's boundary is listed only where a wave doubles the cell. The softest mode there has 44% of its kinetic energy on Pd, 39% on O and 17% on P. O moves furthest.", "The remaining notes are on the crystal's structure and ground state.", "Learned potentials relaxed some other structures of this formula and put them higher, and DFT didn't calculate them, so one may still be lower."]}, "run_times": {"this_property": ["r²SCAN single point, 166 runs: from 15 s (22 atoms, 120 k-points) to 62 s (44 atoms, 60 k-points) on 16 vCPUs (AMD EPYC), summing to 1.7 h.", "r²SCAN DFPT permittivity and Born charges with their ground state (22 atoms, 100 k-points, further k-points of its own for the field's response): 38 s on 16 vCPUs (AMD EPYC).", "phonopy, phonon spectrum and thermal properties from given force constants (22 atoms): 10 s on 4 vCPUs (AMD EPYC).", "phonopy, phonon density of states from given force constants (22 atoms): 5 s on 4 vCPUs (AMD EPYC).", "phonopy, phonon dispersion from given force constants (22 atoms): 2 s on 4 vCPUs (AMD EPYC).", "Together these used 27 vCPU-hours."]}}